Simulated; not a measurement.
{"formula": "Ca2Ag3Zn2", "space_group": "C2/m", "property": "plasma frequency and Fermi velocity", "method": {"name": "r²SCAN", "program": "The DFT code and BoltzTraP2 26.3.1", "known_error": "In our tests on 28 metals, its plasma frequencies missed the measured ones by 13% in the median and were mostly too high, most of all in the magnets Fe and FeSn, at 1.7 and 2.6 times the measured."}, "notes": ["BoltzTraP2 interpolated the bands from 2871 irreducible k-points. The sums over the Fermi surface are at 300 K, without spin–orbit coupling. The plasma frequency is Drude's, unscreened. All electrons are taken to have one mean free path λ, which isn't calculated. Correlations that make electrons heavier are left out."], "structure": {"cell": {"a": 10.424, "b": 4.215, "c": 7.259, "beta": 112.92}, "sites": [["Ca", "4i", 0.3639, 0, 0.2371], ["Ag", "2a", 0, 0, 0], ["Ag", "4i", 0.1304, 0, 0.4355], ["Zn", "4i", 0.356, 0, 0.7895]], "relaxed_in": "r²SCAN", "starting_structure": "a calculated one from the Alexandria database"}, "values": {"plasma_frequency_eV": 4.98, "rms_fermi_velocity_1e5_m_per_s": 7.07, "resistivity_times_mean_free_path_1e-16_ohm_m2": 14.8, "lowest_plasma_frequency_eV": 3.86, "highest_plasma_frequency_eV": 5.46, "resistivity_times_mean_free_path_along_best_axis_1e-16_ohm_m2": 12.8, "resistivity_times_mean_free_path_along_worst_axis_1e-16_ohm_m2": 21.4}, "ground_state": {"method": "r²SCAN", "program": "dft", "energy_above_hull_meV_per_atom": 27, "magnetic_order": "none"}, "notes_on_the_results": {"notes": ["The plasma frequency is 5.46 eV along b, 5.44 at 8° from the normal to the ab plane and 3.86 at 8° from a, with a root mean square of 4.98. On their own k-mesh, these sums have 0.40 states per eV and atom at the Fermi level.", "The resistivity times λ is 12.8 × 10⁻¹⁶ Ω m² along b, 13.0 at 7° from the normal to the ab plane and 21.4 at 7° from a, with a harmonic mean of 14.8."]}, "run_times": {"this_property": ["r²SCAN single point with band energies, 8 runs (7 atoms, 288 k-points): from 10 s (bands at 396 k-points) to 28 s (bands at 1,436 k-points) on 16 vCPUs, summing to 2.3 min.", "BoltzTraP2, band interpolation and Boltzmann transport, 4 runs (7 atoms, 5 bands): from 9 s (144 irreducible k-points) to 59 s (2,871 irreducible k-points) on 4 vCPUs (AMD EPYC), summing to 92 s.", "Together these used 43 vCPU-minutes."]}}